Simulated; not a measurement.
{"formula": "Rb2CaCdP2", "space_group": "Ibam", "property": "orbital make-up of the electronic states", "method": {"name": "r²SCAN+rVV10, with Löwdin's projections of the states", "program": "our DFT code", "known_error": "In our tests on 61 crystals, our DFT code and VASP agreed within 0.05 eV on a centre and 1 point on a share nine times in ten, but another choice of orbitals often changes a share by 10 to 60% of itself, and typically moves a centre by 0.1 eV, or by 0.3 for an early metal's d and 0.7 for a metal's p."}, "notes": ["Our DFT code projects the states on free atoms' orbitals, made orthogonal by Löwdin's method, and our own script averages over energy, so counts and shares are approximate.", "A shell's centre is the mean energy of the middle 80% of its filled states, over all its element's atoms, and its marks are the means around their 10% and 90% points. Its count includes its share of the bonds, so a formally empty shell has one too.", "In our tests against measurement (in arXiv:1505.05245 and arXiv:2007.11150), r²SCAN put the d states of Zn and Cd 1.6 to 3.2 eV too high.", "Energies are from the valence-band top, and states are counted down to −17 eV. A shell may have gaps between its marks, so its centre is a mean and needn't be a level. Weight in a distant band can pull a mark far out, and the centre too.", "The shares of the highest filled and the lowest empty state are means over any states that are degenerate with them. Those within 0.3 eV can differ, since a flatter band nearby can outweigh that state.", "The empty d shell of Ca is projected on for the shares, and not for the counts.", "The d shell of Ca is wide enough to take in part of the neighbours' states, so its weight in the filled states can be too high.", "These states are calculated without spin–orbit coupling, which would split Rb 4p.", "The remaining notes are on the crystal's structure and ground state.", "The gap in r²SCAN+rVV10 is typically 20 to 30% too narrow, by our tests."], "caution": "Some of these results are doubtful; see the notes after them.", "values": {"filled_shells": {"Rb 4p": {"electrons_per_atom": 6.0, "centre_eV": -11.82, "lower_mark_eV": -12.0, "upper_mark_eV": -11.6}, "Cd 4d": {"electrons_per_atom": 10.0, "centre_eV": -8.05, "lower_mark_eV": -8.9, "upper_mark_eV": -7.5}, "P 3p": {"electrons_per_atom": 4.8, "centre_eV": -1.09, "lower_mark_eV": -2.9, "upper_mark_eV": -0.3}}, "shares_within_0.3_eV_of_the_valence_band_top_percent": {"P 3p": 84, "Ca 3d": 8, "Cd 4d": 2, "the rest": 6}, "shares_within_0.3_eV_of_the_conduction_band_bottom_percent": {"P 3p": 8, "Ca 3d": 7, "the rest": 85}, "shares_of_the_highest_filled_state_percent": {"P 3p": 91, "Cd 4d": 2, "the rest": 7}, "shares_of_the_lowest_empty_state_percent": {"P 3p": 3, "Ca 3d": 3, "the rest": 94}}, "structure": {"cell": {"a": 6.699, "b": 15.554, "c": 6.793}, "sites": [["Rb", "8j", 0.2284, 0.3183, 0], ["Ca", "4a", 0, 0, 0.25], ["Cd", "4b", 0.5, 0, 0.25], ["P", "8j", 0.2371, 0.5928, 0]], "relaxed_in": "r²SCAN+rVV10", "starting_structure": "a calculated one from the Alexandria database"}, "ground_state": {"method": "r²SCAN+rVV10", "program": "our DFT code", "energy_above_hull_meV_per_atom": 0, "magnetic_order": "none"}, "notes_on_the_results": {"notes": ["The highest energy at which Rb 4p holds most of the states is −11.58 eV, and the next band begins 2.00 eV above that.", "The rest of the states lies in shells that aren't named, such as most elements' outer s, or in no orbital, as between the atoms. At the conduction-band bottom it is so large that the named shells are a poor description. Most metals' empty p shells aren't projected on, so their neighbours' counts and shares take in part of that weight."]}, "run_times": {"this_property": ["Our DFT code, r²SCAN+rVV10 single point with density of states, 2 runs (12 atoms, 4×4×4 k-mesh, 9×9×9 k-mesh for the density of states): 39 to 44 s each on 16 vCPUs (Intel Xeon).", "Of these, the runs added for the analysis of the shells (methods run: r²SCAN+rVV10) used 12 vCPU-minutes.", "Of these, the runs added for the analysis of the band edges (methods run: r²SCAN+rVV10) used 10 vCPU-minutes.", "A calculation may also rest on runs that weren't added for it."]}}